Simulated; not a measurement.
{"formula": "LaSiP3", "space_group": "P2_1/c", "property": "point defect", "of": {"defect": "S on P's site", "site": ["P", "4e", 0.3213, 0.7099, 0.7429]}, "method": {"name": "HSE06 supercell at one k-point, with the atoms held where r²SCAN left them after a search in PBEsol, and corrected for its size", "program": "VASP 6.6.1, with our DFT code for the band gap and the permittivities, and pydefect 0.10.1 for the correction"}, "notes": ["Charges from +1 to −1 were calculated, in a supercell of 80 atoms whose images lie 11.4 Å apart. There, at one mean-value k-point, away from Γ, VASP relaxed twelve defect structures with PBEsol, and then, with r²SCAN, the best at each charge that the defect held. A relaxation stops, often at its first step in the second functional, once it is predicted to gain under 4 meV more in the first or 8 meV in the second, and that gain is counted. One that runs out of steps may have up to 50 meV left. The size correction (after Kumagai and Oba) uses a static permittivity of 17.0 to 19.3 by axis. Of three sites it is on the one that is lowest at a charge of +1, by 0.80 and 1.28 eV in PBEsol. Its other charges were started only there, and on another site its levels may differ.", "Only the nearest neighbours are listed, so longer bonds may be left out.", "A shallow level's depth isn't the hybrid's own, since the model takes its mass and permittivity from the study in r²SCAN."], "caution": "Some of these results are doubtful; see the notes after them.", "structure": {"cell": {"a": 4.359, "b": 12.88, "c": 7.904, "beta": 93.62}, "sites": [["La", "4e", 0.1724, 0.1876, 0.0402], ["Si", "4e", 0.4724, 0.5542, 0.82], ["P", "4e", 0.1601, 0.058, 0.4555], ["P", "4e", 0.3213, 0.7099, 0.7429], ["P", "4e", 0.3321, 0.526, 0.3986]], "relaxed_in": "r²SCAN", "starting_structure": "a calculated one from the Open Quantum Materials Database"}, "values": {"host_band_gap_eV": 1.27, "stable_charges": [1, 0], "transition_levels": [{"charges": "+1/0", "above_valence_band_eV": 1.25, "below_conduction_band_eV": 0.02, "kind": "shallow donor"}]}, "ground_state": {"method": "r²SCAN", "program": "our DFT code", "energy_above_hull_meV_per_atom": 5, "magnetic_order": "none"}, "notes_on_the_results": {"notes": ["VASP then ran HSE06 on three of the defect's structures and on the perfect cell, with the atoms held. Those are the states that were stable in r²SCAN or might become so, and the hybrid hasn't tested any other charge. The valence-band top is the perfect cell's highest level, moved by r²SCAN's step from its k-point to the true top, and the gap of 1.3 eV is HSE06's by our DFT code.", "As the Fermi level rises through the gap, the defect's charge goes from +1 to 0. (+1/0) is shallow: no deeper state of its electron was found, and a hydrogen-like model with a calculated band mass of 0.5 free-electron masses binds it by roughly 0.021 eV. No negative state was found to be stable in the gap (though the crossing (+1/−1) lies only 0.23 eV inside the conduction band).", "Counting from the valence-band top, the study from r²SCAN's energies, in the same gap, has (+1/0) shallow, about 0.021 eV from the conduction-band bottom by a hydrogen-like model.", "At a charge of +1, it has 1 Si at 2.15 Å, where P had 1 Si at 2.19 Å.", "In HSE06 some of the charge is in a band at a charge of 0, so that state is left out.", "Much of the conduction-band bottom lies on La, whose 4f levels r²SCAN misplaces, so the defect's levels are less sure than usual.", "These further numbers aren't settled. A state at a charge of 0 isn't counted, since some of the charge is in a band. If it is counted, then by HSE06's own states, at +1, 0 and −1, (+1/0) lies 0.10 eV inside the conduction band. The energy of so spread an electron depends on the cell. At its one k-point, the perfect crystal's lowest empty level lies 0.31 eV above the conduction-band bottom, and the electron gains up to 0.07 eV by exchange with itself.", "The remaining notes are on the crystal's structure and ground state.", "The crystal lies 5 meV per atom above another structure of this formula, one from the Materials Project in space group Pna2_1.", "At its size, the gap in r²SCAN is typically 20 to 40% too narrow, by our tests, and can be under half the real one."], "on_the_method": {"known_error": "Twenty donors' levels were 0.13 eV from measured ones on average, but the eight deeper than 0.1 eV were 0.3 off and the worst 1.2."}}, "run_times": {"this_property": ["Our DFT code, r²SCAN single point (20 atoms, 24 k-points): 12 s on 4 vCPUs (AMD EPYC).", "Our DFT code, HSE06 single point with band energies (20 atoms, 54 k-points, bands at 5 k-points): 4.9 min on 32 vCPUs (AMD EPYC).", "Our DFT code, r²SCAN single point with band energies (20 atoms, 48 k-points, bands at 4 k-points): 16 s on 4 vCPUs (AMD EPYC).", "Our DFT code, r²SCAN DFPT Γ-point phonons, permittivity and Born charges with their ground state (20 atoms, 56 k-points, further k-points of its own for the field's response): 2.0 min on 16 vCPUs (AMD EPYC).", "pydefect, finite-size charge corrections, 18 runs: 2 to 6 s each on 4 vCPUs, summing to 52 s.", "Its runs, timed or not, include those on the perfect crystal, and the semilocal search for the defect's structures."]}}